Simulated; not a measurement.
{"formula": "K2SnO3", "space_group": "Pnma", "property": "infrared spectrum", "method": {"name": "r²SCAN, from the harmonic vibrations at Γ and the Born charges", "program": "dft", "known_error": "In our tests of r²SCAN on 200 measured infrared and Raman lines of 41 crystals, half of the frequencies were within 1.6% and nine in ten within 7%, soft ones worst, but no intensity was compared with a measurement."}, "notes": ["By symmetry, the optical modes are 10Ag + 8B1g + 10B2g + 8B3g, seen in Raman spectra alone; 9B1u + 7B2u + 9B3u, seen in infrared spectra alone; and 8Au, seen in neither.", "Only a few kinds of bond are examined in naming a mode's motion, so it may also stretch others.", "The lines are at their harmonic, transverse frequencies. Stability away from Γ wasn't calculated. Intensities are areas, averaged over directions and for a mole of the formula as it's written. A relative one has the largest as 100, and is null where symmetry forbids the line. Brackets give the direction of the field that is absorbed. Only the main shares of the kinetic energy are given.", "The values leave out spin–orbit coupling.", "The remaining notes are on the crystal's structure and ground state.", "The gap in r²SCAN is typically 20 to 30% too narrow, by our tests."], "values": {"infrared_active_lines": 25, "strongest_line_cm-1": 454, "its_intensity_km_per_mol": 695, "total_intensity_km_per_mol": 2392, "highest_polar_longitudinal_frequency_cm-1": 713, "lines": [{"frequency_cm-1": 57, "symmetry": "Ag", "relative_intensity": null, "raman_active": true, "kinetic_energy": "Sn 72%, O 23%"}, {"frequency_cm-1": 58, "symmetry": "B2u (∥ b)", "relative_intensity": 0, "raman_active": false, "kinetic_energy": "K 57%, O 43%"}, {"frequency_cm-1": 58, "symmetry": "B2g", "relative_intensity": null, "raman_active": true, "kinetic_energy": "Sn 63%, O 21%, K 16%"}, {"frequency_cm-1": 62, "symmetry": "Au", "relative_intensity": null, "raman_active": false, "kinetic_energy": "K 64%, O 33%"}, {"frequency_cm-1": 65, "symmetry": "B1g", "relative_intensity": null, "raman_active": true, "kinetic_energy": "O 60%, K 22%, Sn 18%"}, {"frequency_cm-1": 86, "symmetry": "B3g", "relative_intensity": null, "raman_active": true, "kinetic_energy": "O 45%, K 32%, Sn 23%"}, {"frequency_cm-1": 93, "symmetry": "B2u (∥ b)", "relative_intensity": 0, "raman_active": false, "kinetic_energy": "K 51%, O 49%"}, {"frequency_cm-1": 95, "symmetry": "B1g", "relative_intensity": null, "raman_active": true, "kinetic_energy": "K 77%"}, {"frequency_cm-1": 97, "symmetry": "B3u (∥ a)", "relative_intensity": 3, "raman_active": false, "kinetic_energy": "K 52%, O 26%, Sn 23%"}, {"frequency_cm-1": 100, "symmetry": "B1g", "relative_intensity": null, "raman_active": true, "kinetic_energy": "K 74%, O 18%"}, {"frequency_cm-1": 102, "symmetry": "Ag", "relative_intensity": null, "raman_active": true, "kinetic_energy": "K 55%, O 42%"}, {"frequency_cm-1": 106, "symmetry": "Ag", "relative_intensity": null, "raman_active": true, "kinetic_energy": "K 85%"}, {"frequency_cm-1": 108, "symmetry": "Au", "relative_intensity": null, "raman_active": false, "kinetic_energy": "K 88%"}, {"frequency_cm-1": 112, "symmetry": "B3u (∥ a)", "relative_intensity": 5, "raman_active": false, "kinetic_energy": "K 46%, O 37%, Sn 16%"}, {"frequency_cm-1": 114, "symmetry": "B1g", "relative_intensity": null, "raman_active": true, "kinetic_energy": "Sn 43%, K 32%, O 24%"}, {"frequency_cm-1": 122, "symmetry": "Au", "relative_intensity": null, "raman_active": false, "kinetic_energy": "K 56%, Sn 37%"}, {"frequency_cm-1": 124, "symmetry": "B3g", "relative_intensity": null, "raman_active": true, "kinetic_energy": "K 92%"}, {"frequency_cm-1": 124, "symmetry": "B1u (∥ c)", "relative_intensity": 5, "raman_active": false, "kinetic_energy": "K 84%"}, {"frequency_cm-1": 131, "symmetry": "B1u (∥ c)", "relative_intensity": 4, "raman_active": false, "kinetic_energy": "K 88%"}, {"frequency_cm-1": 137, "symmetry": "B2u (∥ b)", "relative_intensity": 2, "raman_active": false, "kinetic_energy": "K 83%"}, {"frequency_cm-1": 138, "symmetry": "Au", "relative_intensity": null, "raman_active": false, "kinetic_energy": "K 78%"}, {"frequency_cm-1": 139, "symmetry": "B3g", "relative_intensity": null, "raman_active": true, "kinetic_energy": "K 92%"}, {"frequency_cm-1": 142, "symmetry": "B1g", "relative_intensity": null, "raman_active": true, "kinetic_energy": "K 81%, O 17%"}, {"frequency_cm-1": 142, "symmetry": "B2g", "relative_intensity": null, "raman_active": true, "kinetic_energy": "K 92%"}, {"frequency_cm-1": 144, "symmetry": "B3u (∥ a)", "relative_intensity": 5, "raman_active": false, "kinetic_energy": "O 46%, K 34%, Sn 20%"}, {"frequency_cm-1": 145, "symmetry": "Ag", "relative_intensity": null, "raman_active": true, "kinetic_energy": "O 52%, K 41%"}, {"frequency_cm-1": 149, "symmetry": "B2g", "relative_intensity": null, "raman_active": true, "kinetic_energy": "K 86%"}, {"frequency_cm-1": 156, "symmetry": "B3g", "relative_intensity": null, "raman_active": true, "kinetic_energy": "K 67%, Sn 28%"}, {"frequency_cm-1": 158, "symmetry": "B2g", "relative_intensity": null, "raman_active": true, "kinetic_energy": "K 96%"}, {"frequency_cm-1": 162, "symmetry": "B1u (∥ c)", "relative_intensity": 7, "raman_active": false, "kinetic_energy": "K 90%"}, {"frequency_cm-1": 165, "symmetry": "B2u (∥ b)", "relative_intensity": 16, "raman_active": false, "kinetic_energy": "K 75%"}, {"frequency_cm-1": 167, "symmetry": "Ag", "relative_intensity": null, "raman_active": true, "kinetic_energy": "K 74%, Sn 22%"}, {"frequency_cm-1": 178, "symmetry": "B3g", "relative_intensity": null, "raman_active": true, "kinetic_energy": "Sn 42%, O 41%, K 17%"}, {"frequency_cm-1": 185, "symmetry": "Ag", "relative_intensity": null, "raman_active": true, "kinetic_energy": "Sn 53%, K 41%"}, {"frequency_cm-1": 191, "symmetry": "B3u (∥ a)", "relative_intensity": 0, "raman_active": false, "kinetic_energy": "K 98%"}, {"frequency_cm-1": 193, "symmetry": "Au", "relative_intensity": null, "raman_active": false, "kinetic_energy": "O 50%, Sn 38%"}, {"frequency_cm-1": 195, "symmetry": "B3u (∥ a)", "relative_intensity": 0, "raman_active": false, "kinetic_energy": "Sn 55%, K 37%"}, {"frequency_cm-1": 215, "symmetry": "B2g", "relative_intensity": null, "raman_active": true, "kinetic_energy": "O 73%, Sn 24%"}, {"frequency_cm-1": 216, "symmetry": "B1u (∥ c)", "relative_intensity": 2, "raman_active": false, "kinetic_energy": "O 72%, Sn 24%"}, {"frequency_cm-1": 240, "symmetry": "B2u (∥ b)", "relative_intensity": 12, "raman_active": false, "kinetic_energy": "O 92%"}, {"frequency_cm-1": 246, "symmetry": "Au", "relative_intensity": null, "raman_active": false, "kinetic_energy": "O 96%"}, {"frequency_cm-1": 255, "symmetry": "B3u (∥ a)", "relative_intensity": 38, "raman_active": false, "kinetic_energy": "O 87%"}, {"frequency_cm-1": 258, "symmetry": "Ag", "relative_intensity": null, "raman_active": true, "kinetic_energy": "O 87%"}, {"frequency_cm-1": 261, "symmetry": "B1g", "relative_intensity": null, "raman_active": true, "kinetic_energy": "O 87%"}, {"frequency_cm-1": 264, "symmetry": "B3g", "relative_intensity": null, "raman_active": true, "kinetic_energy": "O 98%"}, {"frequency_cm-1": 292, "symmetry": "B1u (∥ c)", "relative_intensity": 3, "raman_active": false, "kinetic_energy": "Sn 70%, O 29%"}, {"frequency_cm-1": 297, "symmetry": "B2g", "relative_intensity": null, "raman_active": true, "kinetic_energy": "Sn 68%, O 29%"}, {"frequency_cm-1": 318, "symmetry": "B1u (∥ c)", "relative_intensity": 19, "raman_active": false, "kinetic_energy": "O 81%, Sn 18%"}, {"frequency_cm-1": 334, "symmetry": "B2g", "relative_intensity": null, "raman_active": true, "kinetic_energy": "O 82%, Sn 15%"}, {"frequency_cm-1": 387, "symmetry": "B2u (∥ b)", "relative_intensity": 0, "raman_active": false, "kinetic_energy": "O 100%", "motion": "stretches Sn–O"}, {"frequency_cm-1": 387, "symmetry": "B1g", "relative_intensity": null, "raman_active": true, "kinetic_energy": "O 100%", "motion": "stretches Sn–O"}, {"frequency_cm-1": 402, "symmetry": "Au", "relative_intensity": null, "raman_active": false, "kinetic_energy": "O 100%", "motion": "stretches Sn–O"}, {"frequency_cm-1": 411, "symmetry": "B3g", "relative_intensity": null, "raman_active": true, "kinetic_energy": "O 100%", "motion": "stretches Sn–O"}, {"frequency_cm-1": 454, "symmetry": "Ag", "relative_intensity": null, "raman_active": true, "kinetic_energy": "O 87%", "motion": "stretches Sn–O"}, {"frequency_cm-1": 454, "symmetry": "B3u (∥ a)", "relative_intensity": 100, "raman_active": false, "kinetic_energy": "O 87%", "motion": "stretches Sn–O"}, {"frequency_cm-1": 494, "symmetry": "B2u (∥ b)", "relative_intensity": 59, "raman_active": false, "kinetic_energy": "O 77%, Sn 23%", "motion": "stretches Sn–O"}, {"frequency_cm-1": 546, "symmetry": "B3g", "relative_intensity": null, "raman_active": true, "kinetic_energy": "O 96%", "motion": "stretches Sn–O"}, {"frequency_cm-1": 548, "symmetry": "B1g", "relative_intensity": null, "raman_active": true, "kinetic_energy": "O 79%, Sn 21%", "motion": "stretches Sn–O"}, {"frequency_cm-1": 548, "symmetry": "Au", "relative_intensity": null, "raman_active": false, "kinetic_energy": "O 96%", "motion": "stretches Sn–O"}, {"frequency_cm-1": 550, "symmetry": "B1u (∥ c)", "relative_intensity": 4, "raman_active": false, "kinetic_energy": "O 95%", "motion": "stretches Sn–O"}, {"frequency_cm-1": 552, "symmetry": "B2g", "relative_intensity": null, "raman_active": true, "kinetic_energy": "O 94%", "motion": "stretches Sn–O"}, {"frequency_cm-1": 571, "symmetry": "Ag", "relative_intensity": null, "raman_active": true, "kinetic_energy": "O 98%", "motion": "stretches Sn–O"}, {"frequency_cm-1": 583, "symmetry": "B3u (∥ a)", "relative_intensity": 0, "raman_active": false, "kinetic_energy": "O 98%", "motion": "stretches Sn–O"}, {"frequency_cm-1": 587, "symmetry": "B2g", "relative_intensity": null, "raman_active": true, "kinetic_energy": "O 94%", "motion": "stretches Sn–O"}, {"frequency_cm-1": 590, "symmetry": "B1u (∥ c)", "relative_intensity": 21, "raman_active": false, "kinetic_energy": "O 95%", "motion": "stretches Sn–O"}, {"frequency_cm-1": 669, "symmetry": "B1u (∥ c)", "relative_intensity": 36, "raman_active": false, "kinetic_energy": "O 92%", "motion": "stretches Sn–O"}, {"frequency_cm-1": 670, "symmetry": "B2g", "relative_intensity": null, "raman_active": true, "kinetic_energy": "O 93%", "motion": "stretches Sn–O"}, {"frequency_cm-1": 690, "symmetry": "Ag", "relative_intensity": null, "raman_active": true, "kinetic_energy": "O 91%", "motion": "stretches Sn–O"}, {"frequency_cm-1": 696, "symmetry": "B3u (∥ a)", "relative_intensity": 1, "raman_active": false, "kinetic_energy": "O 90%", "motion": "stretches Sn–O"}]}, "structure": {"cell": {"a": 5.756, "b": 10.344, "c": 7.035}, "sites": [["K", "8d", 0.2334, 0.0879, 0.1135], ["Sn", "4c", 0.2683, 0.25, 0.6602], ["O", "4c", 0.3401, 0.25, 0.392], ["O", "8d", 0.0075, 0.1207, 0.7262]], "relaxed_in": "r²SCAN", "starting_structure": "a measured one from the Crystallography Open Database"}, "ground_state": {"method": "r²SCAN", "program": "dft", "energy_above_hull_meV_per_atom": 0, "magnetic_order": "none"}, "notes_on_the_results": {"notes": ["The Born charges, as means over directions and each element's atoms, are 1.18 for K, 3.11 for Sn and −1.82 for O. A line's dipole needn't follow from the mean Born charges, since their principal values run from 2.41 to 4.16 for Sn and from −2.51 to −1.30 for O."]}, "run_times": {"this_property": ["r²SCAN DFPT Γ-point phonons, permittivity and Born charges with their ground state (24 atoms, 36 k-points, further k-points of its own for the field's response): 80 s on 16 vCPUs (AMD EPYC)."]}}